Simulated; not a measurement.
{"formula": "KMgNpCl6", "space_group": "P-31c", "property": "band gap", "method": {"name": "HSE06, without phonons or spin–orbit coupling", "program": "dft", "known_error": "We have no test on such magnets, and in our tests on four magnetic dioxides of actinides HSE06 missed the measured gap by 0.3 eV on average."}, "notes": ["The least direct gap is taken within one spin.", "HSE06's band edges were sought on its k-mesh, at points where the ground state's bands lie at or near their edges, and where its own levels pointed to a narrower gap. So a place that symmetry doesn't fix is usually taken from those bands, and is only rough.", "Spin–orbit coupling, which is left out, splits a partly filled f shell, and may change this gap markedly.", "Coordinates of k are in the reciprocal axes of the conventional cell.", "The remaining notes are on the crystal's structure and ground state.", "A partly filled 5f shell has several states in r²SCAN, and a calculation can end in one that is up to 0.1 eV per atom above the lowest, with another gap and another ranking of the magnetic orders.", "The ground state's moments on neptunium are the spins alone, without the orbital moments that spin–orbit coupling brings. The real moments on neptunium, and their order, may be quite different, or they may vanish.", "r²SCAN puts the filled 5f levels of neptunium too high and the empty ones too low, so the real gap may be much wider than r²SCAN's, as it was by 1.5 to 2 eV in our tests of three dioxides.", "r²SCAN+rVV10 can choose the wrong magnetic order, or give one to a crystal that really has none."], "caution": "The crystal's structure or ground state is in some doubt; see the notes after the results.", "structure": {"cell": {"a": 6.902, "c": 12.786}, "sites": [["K", "2b", 0, 0, 0], ["Mg", "2c", "1/3", "2/3", 0.25], ["Np", "2d", "2/3", "1/3", 0.25], ["Cl", "12i", 0.0269, 0.3807, 0.1369]], "relaxed_in": "r²SCAN+rVV10", "starting_structure": "a calculated one from the Alexandria database"}, "values": {"band_gap_eV": 3.94, "gap_type": "indirect", "valence_top_at": "Γ", "conduction_bottom_at": "H", "least_direct_gap_eV": 3.98, "least_direct_gap_at": "near k = (0.61, −0.28, 0.42)", "band_gap_with_spin_orbit_eV": null}, "ground_state": {"method": "r²SCAN+rVV10", "program": "dft", "energy_above_hull_meV_per_atom": 71, "band_gap_eV": 2.0, "band_gap_with_spin_orbit_eV": 1.82, "magnetic_order": "ferromagnetic", "kind_of_order_is_decided_in_this_method": false}, "notes_on_the_results": {"notes": ["Both edges belong to the majority spin.", "HSE06 with spin–orbit coupling isn't set up here for magnets. The change that the coupling makes in r²SCAN+rVV10 would leave a gap of 3.76 eV, but what it does to this partly filled shell there needn't hold in HSE06.", "The remaining notes are on the crystal's structure and ground state.", "The magnetic order is undecided, since the lowest states are too close to rank with confidence."]}, "run_times": {"this_property": ["HSE06 single point with band energies (18 atoms, 18 k-points, bands at 3 k-points, spin-polarised): 4.5 min on 16 vCPUs (Intel Xeon).", "HSE06 single point with band energies (18 atoms, 18 k-points, bands at 3 k-points, spin-polarised): 3.9 min on 32 vCPUs (Intel Xeon).", "PBEsol+U single point, 2 runs (18 atoms, 12 k-points, spin-polarised): 25 s to 3.5 min each on 4 vCPUs (Intel Xeon).", "PBEsol+U search for the lowest filling of the orbitals (18 atoms, 12 k-points, spin-polarised, light settings): 71 s on 4 vCPUs (Intel Xeon).", "Together these used 3.6 vCPU-hours."]}}